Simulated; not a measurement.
{"material": "amorphous Si₈₈Al₁₂ oxide", "family": "silicate glasses and oxynitrides", "design": {"base": "Si", "second": "Al", "second_percent": 12, "third": null, "third_percent": 0, "fourth": null, "fourth_percent": 0, "nitrogen": 0}, "nominal_atomic_percent": {"Al": 4.08, "O": 65.99, "Si": 29.93}, "method": "One cell of this glass, which learned potentials quenched from the melt and DFT then relaxed. One cell's values scatter about the glass's. Springs kept the hot anions from pairing. So fast a quench leaves more disorder than a real glass has, and the composition may really crystallise or unmix. VASP then calculated the cells in r²SCAN+rVV10 at one k-point, without spin. A cell counts as relaxed if no force is over 0.15 eV/Å. A learned potential proposes how the ions follow a strain or a field, and directions in which it slides are pinned. That can leave one cell's modulus a fifth too high. The moduli are Voigt's averages, an upper bound. Neighbours are counted within 1.32 times the cation's usual distance to its three nearest anions, and their means are over the cations. The mean bond length averages each kind of bond's median. The formation energy is from the elements' crystals and molecules, whose runs had their own cutoff and k-meshes, with no correction. The electrons' responses are plain r²SCAN's. The spectrum is of independent electrons on a finer mesh, with the empty bands raised by HSE06's shift. Tauc's line is fitted where α is 30,000 to 200,000 per cm, and no gap is given where it ends well below the cells' lowest transitions. The index is at 633 nm, from ε∞ in a finite field, with that spectrum's dispersion.", "check_against_measurements": {"summary": "Against measurements on dense films and bulk glasses of oxides and oxynitrides, this method's mean error, and its root-mean-square error in a change, were: density 1% low and 5% (45 cases); Young's modulus 18% low and 21% (29 cases); index 1% high and 3% (34 cases); dielectric constant κ 3% low and 37% (76 cases); Tauc gap 13% low and 23% (31 cases, and 1 with no value). Over amorphous materials of all sorts, they were 1% high and 2% for 50 bond lengths, and 1% high and 13% for 53 coordination numbers. No formation energy or thermal conductivity was compared.", "properties": {"density": {"bar": "met", "least_change_taken_as_resolved": "12%"}, "Young's modulus": {"bar": "missed, with an error in a change of 21% (23% among films), against a bar of 11% and 64% for predicting no change", "least_change_taken_as_resolved": "26%"}, "refractive index": {"bar": "missed, with an error in a change of 4.1% among films, against a bar of 3.5% and 19% for predicting no change", "least_change_taken_as_resolved": "7%"}, "dielectric constant κ": {"bar": "missed, with an error in a change of 37% (45% among films), against a bar of 15% and 90% for predicting no change", "least_change_taken_as_resolved": "57%"}, "Tauc gap": {"bar": "missed, with an error in a change of 23%, against a bar of 9% and 39% for predicting no change", "least_change_taken_as_resolved": "26%"}, "mean bond length": {"bar": "missed, with an error in a change of 2.7% among films, against a bar of 2% and 22% for predicting no change", "least_change_taken_as_resolved": "4%"}, "mean coordination number": {"bar": "missed, with an error in a change of 13% (15% among films), against a bar of 10% and 69% for predicting no change", "least_change_taken_as_resolved": "17%"}}}, "atoms_in_the_cell": {"Al": 4, "O": 66, "Si": 30}, "density_g_per_cm3": 2.368, "youngs_modulus_gpa": 75.519, "mean_coordination": 4.0, "mean_bond_length_angstrom": 1.633, "formation_energy_ev_per_atom": -2.988, "static_dielectric_constant": 4.127, "refractive_index": 1.495, "tauc_gap_ev": 7.498, "bulk_modulus_gpa": 38.118, "shear_modulus_gpa": 32.279, "electronic_dielectric_constant": 2.212, "hse06_gap_between_levels_at_gamma_ev": 6.942, "failures": [], "structure_from_the_learned_potential": {"cubic_cell_side_angstrom": 11.234, "positions_angstrom": {"Al": [[10.361, 8.305, 7.712], [4.34, 9.457, 10.143], [8.508, 0.263, 2.775], [9.549, 5.994, 8.601]], "O": [[5.905, 9.661, 10.847], [3.98, 1.028, 0.48], [5.664, 1.788, 4.617], [1.273, 6.632, 3.153], [4.238, 3.784, 3.018], [6.376, 10.799, 6.689], [10.098, 4.855, 7.454], [6.581, 7.496, 9.415], [2.403, 10.665, 1.852], [6.411, 7.45, 6.718], [4.358, 6.729, 8.105], [3.187, 3.487, 0.719], [9.685, 7.846, 3.387], [3.108, 6.255, 1.352], [1.987, 9.72, 7.195], [0.415, 9.263, 2.47], [8.731, 0.486, 6.035], [6.863, 4.803, 0.412], [8.213, 9.075, 5.745], [4.198, 9.621, 5.772], [9.361, 2.421, 8.224], [3.794, 6.133, 3.932], [9.452, 1.356, 3.723], [3.037, 8.444, 2.815], [5.805, 2.759, 7.09], [1.338, 7.548, 11.044], [4.888, 2.547, 9.822], [9.005, 0.387, 9.99], [8.759, 5.382, 9.957], [7.022, 7.464, 0.763], [4.71, 0.1, 2.885], [1.526, 4.091, 2.935], [7.14, 10.848, 4.143], [1.901, 10.005, 4.511], [9.77, 9.848, 8.141], [8.877, 7.258, 7.475], [7.865, 2.903, 5.358], [8.397, 9.099, 10.322], [3.907, 7.914, 10.714], [10.379, 5.244, 3.784], [5.736, 4.45, 4.976], [1.922, 5.981, 7.697], [0.684, 3.09, 8.004], [2.349, 2.264, 9.912], [8.326, 2.856, 10.573], [0.106, 7.543, 6.547], [1.177, 0.587, 8.408], [8.248, 6.484, 4.973], [9.198, 10.098, 2.071], [3.961, 4.223, 8.092], [10.381, 2.65, 5.868], [2.668, 1.81, 2.659], [2.483, 7.642, 5.677], [10.965, 2.047, 10.215], [1.196, 5.305, 5.36], [2.887, 5.614, 10.058], [6.57, 4.285, 9.05], [8.405, 5.818, 2.323], [10.617, 7.336, 9.292], [10.926, 9.662, 10.419], [3.863, 0.227, 7.615], [7.08, 1.144, 2.261], [10.187, 7.836, 0.83], [5.027, 9.206, 8.268], [5.913, 5.835, 2.618], [2.919, 10.315, 9.711]], "Si": [[4.883, 10.35, 7.035], [6.965, 8.461, 10.711], [2.601, 9.243, 5.758], [6.066, 0.754, 3.437], [2.847, 6.859, 2.833], [5.309, 3.421, 8.502], [7.649, 10.588, 5.713], [3.261, 5.613, 8.491], [7.931, 7.524, 6.161], [7.043, 6.003, 1.481], [2.851, 3.372, 2.314], [0.759, 5.24, 3.801], [6.259, 3.001, 5.538], [9.129, 1.866, 5.207], [4.975, 5.053, 3.662], [2.807, 6.851, 11.105], [9.39, 1.939, 9.771], [3.474, 0.602, 1.962], [10.143, 8.796, 2.164], [1.897, 9.592, 2.931], [0.979, 2.01, 9.165], [10.442, 3.305, 7.353], [9.186, 6.334, 3.624], [11.092, 8.067, 10.738], [1.388, 6.609, 6.31], [5.646, 7.638, 8.128], [7.626, 4.312, 10.305], [2.449, 10.854, 8.286], [9.502, 10.119, 9.71], [3.636, 2.369, 10.853]]}}, "structure_relaxed_by_dft": {"cubic_cell_side_angstrom": 11.206, "positions_angstrom": {"Al": [[10.333, 8.295, 7.678], [4.327, 9.441, 10.128], [8.491, 0.267, 2.741], [9.531, 5.987, 8.581]], "O": [[5.887, 9.654, 10.832], [3.985, 1.01, 0.475], [5.653, 1.781, 4.597], [1.261, 6.613, 3.153], [4.235, 3.773, 3.02], [6.366, 10.779, 6.679], [10.078, 4.86, 7.422], [6.561, 7.483, 9.4], [2.386, 10.628, 1.833], [6.385, 7.435, 6.702], [4.333, 6.715, 8.083], [3.194, 3.47, 0.719], [9.646, 7.811, 3.374], [3.105, 6.228, 1.361], [1.976, 9.69, 7.19], [0.404, 9.226, 2.463], [8.733, 0.483, 6.018], [6.811, 4.808, 0.399], [8.199, 9.049, 5.724], [4.188, 9.604, 5.76], [9.346, 2.429, 8.197], [3.776, 6.112, 3.946], [9.436, 1.35, 3.695], [3.03, 8.423, 2.817], [5.804, 2.734, 7.07], [1.341, 7.513, 11.018], [4.893, 2.537, 9.793], [8.984, 0.397, 9.965], [8.741, 5.38, 9.938], [7.012, 7.461, 0.777], [4.698, 0.074, 2.88], [1.524, 4.074, 2.922], [7.131, 10.825, 4.129], [1.883, 9.983, 4.505], [9.743, 9.834, 8.113], [8.849, 7.244, 7.462], [7.863, 2.893, 5.341], [8.382, 9.082, 10.299], [3.905, 7.893, 10.688], [10.346, 5.213, 3.781], [5.736, 4.443, 4.975], [1.897, 5.968, 7.693], [0.698, 3.1, 7.988], [2.356, 2.252, 9.885], [8.286, 2.858, 10.545], [0.089, 7.527, 6.504], [1.148, 0.586, 8.394], [8.216, 6.451, 4.966], [9.161, 10.062, 2.044], [3.948, 4.204, 8.055], [10.383, 2.646, 5.843], [2.672, 1.792, 2.656], [2.478, 7.616, 5.669], [10.935, 2.07, 10.202], [1.195, 5.277, 5.351], [2.894, 5.581, 10.041], [6.551, 4.298, 9.01], [8.375, 5.776, 2.315], [10.6, 7.326, 9.255], [10.91, 9.644, 10.395], [3.841, 0.245, 7.601], [7.059, 1.145, 2.237], [10.159, 7.799, 0.817], [5.005, 9.193, 8.258], [5.884, 5.841, 2.618], [2.907, 10.301, 9.701]], "Si": [[4.868, 10.338, 7.025], [6.948, 8.453, 10.693], [2.591, 9.219, 5.749], [6.052, 0.746, 3.417], [2.839, 6.839, 2.838], [5.301, 3.411, 8.469], [7.639, 10.566, 5.699], [3.245, 5.591, 8.468], [7.906, 7.502, 6.147], [7.014, 5.995, 1.48], [2.852, 3.355, 2.312], [0.752, 5.214, 3.794], [6.257, 2.987, 5.521], [9.131, 1.859, 5.184], [4.965, 5.045, 3.668], [2.812, 6.822, 11.083], [9.362, 1.951, 9.748], [3.468, 0.581, 1.953], [10.106, 8.76, 2.15], [1.881, 9.566, 2.925], [0.976, 2.015, 9.15], [10.431, 3.31, 7.324], [9.151, 6.298, 3.617], [11.074, 8.045, 10.706], [1.376, 6.587, 6.296], [5.621, 7.623, 8.114], [7.595, 4.319, 10.275], [2.43, 10.834, 8.275], [9.484, 10.102, 9.686], [3.643, 2.354, 10.823]]}}, "run_times": ["melt and quench on the learned potential PET-MAD-S 1.6 (with VASP's single points, to correct its pressure), 6 runs (100 atoms): 4,462 to 6,325 s each on 4 vCPUs (AMD EPYC).", "r²SCAN+rVV10 relaxation in VASP, 6 runs (100 atoms): 237 to 662 s each on 16 vCPUs (AMD EPYC, Intel Xeon).", "r²SCAN response to a field in VASP, 4 runs (100 atoms): 795 to 1,413 s each on 16 vCPUs (AMD EPYC).", "r²SCAN+rVV10 force constants in VASP, 4 runs (100 atoms): 339 to 632 s each on 16 vCPUs (AMD EPYC, Intel Xeon).", "r²SCAN+rVV10 elastic constants in VASP, 6 runs (100 atoms): 612 to 1,342 s each on 16 vCPUs (AMD EPYC, Intel Xeon).", "HSE06 levels in VASP, 4 runs (100 atoms): 115 to 223 s each on 16 vCPUs (AMD EPYC).", "r²SCAN optical spectrum in VASP, 4 runs (100 atoms): 411 to 675 s each on 16 vCPUs (AMD EPYC).", "r²SCAN response to a field in VASP (again, by damped steps, as the Born charges had missed their sum rule), 3 runs (100 atoms): 1,485 to 2,352 s each on 16 vCPUs (AMD EPYC)."]}